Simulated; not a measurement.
{"formula": "La2MnZrS6", "space_group": "P2_1/c", "property": "electric field gradients and quadrupole couplings", "method": {"name": "r²SCAN", "program": "dft", "known_error": "In our tests on 74 crystals, none a known magnet or with a U, 83 quadrupole couplings lay typically 10% from the measured ones, but small ones can be far off, and in four salts with nearly degenerate d orbitals Fe's Mössbauer splittings were mostly 1.6 to 3 times too large."}, "notes": ["The gradients are for atoms at rest. Vzz is the tensor's principal value of largest size. A coupling is the size of eQVzz/h, for the isotope's tabulated quadrupole moment Q (Stone, IAEA, INDC(NDS)-0833, 2021). A site's number counts its element's sites in the structure's order.", "The gradients are those of the magnetic state, whose order, uneven filling of the orbitals or slight distortion can give a site a gradient or an asymmetry that the structure's symmetry forbids. Where it makes a site's atoms differ, the largest is given. An NQR line leaves out the hyperfine field of that order, which would split it.", "The remaining notes are on the crystal's structure and ground state.", "r²SCAN can choose the wrong magnetic order, or give one to a crystal that really has none."], "caution": "Some of these results are doubtful; see the notes after them.", "values": {"sites": {"La": {"Vzz_1e21_V_per_m2": -8.53, "asymmetry": 0.29, "isotope": "139La", "quadrupole_coupling_size_MHz": 42.5, "highest_NQR_line_MHz": 9.03}, "Mn": {"Vzz_1e21_V_per_m2": 2.2, "asymmetry": 0.57, "Vzz_axis": "at 90° to its shortest bond (to S)", "isotope": "55Mn", "quadrupole_coupling_size_MHz": 17.6, "highest_NQR_line_MHz": 4.99}, "Zr": {"Vzz_1e21_V_per_m2": 3.3, "asymmetry": 0.39, "isotope": "91Zr", "quadrupole_coupling_size_MHz": 14.0, "highest_NQR_line_MHz": 4.1}, "S1": {"Vzz_1e21_V_per_m2": -3.1, "asymmetry": 0.29, "isotope": "33S", "quadrupole_coupling_size_MHz": 5.21, "highest_NQR_line_MHz": 2.64}, "S2": {"Vzz_1e21_V_per_m2": -2.98, "asymmetry": 0.49, "isotope": "33S", "quadrupole_coupling_size_MHz": 5.0, "highest_NQR_line_MHz": 2.6}, "S3": {"Vzz_1e21_V_per_m2": -2.14, "asymmetry": 0.94, "isotope": "33S", "quadrupole_coupling_size_MHz": 3.59, "highest_NQR_line_MHz": 2.04}}}, "structure": {"cell": {"a": 6.564, "b": 7.227, "c": 11.515, "beta": 123.81}, "sites": [["La", "4e", 0.2122, 0.0958, 0.7467], ["Mn", "2a", 0, 0, 0], ["Zr", "2d", 0.5, 0, 0.5], ["S", "4e", 0.1252, 0.1863, 0.4435], ["S", "4e", 0.2632, 0.6914, 0.4418], ["S", "4e", 0.3657, 0.0314, 0.2472]], "relaxed_in": "r²SCAN", "starting_structure": "a calculated one from the Alexandria database"}, "ground_state": {"method": "r²SCAN", "program": "dft", "energy_above_hull_meV_per_atom": 15, "magnetic_order": "antiferromagnetic"}, "notes_on_the_results": {"notes": ["By Löwdin's projections, Mn's d orbitals hold 5.34 electrons, and dxy + dx²−y² − (dxz + dyz)/2 − dz² is +0.03, with z along the axis of Vzz. These counts move charge from anions to cations, so they compare only between sites with like neighbours, and to about 0.03 electron. A positive imbalance makes Vzz more positive, but uneven p orbitals, which aren't counted, often outweigh it.", "Where the asymmetry is near 1, Vzz's sign and axis say little.", "The remaining notes are on the crystal's structure and ground state.", "Without a U, the gap in r²SCAN of a compound with moments on an open d shell can be several times too narrow."]}, "run_times": {"this_property": ["r²SCAN single point with electric field gradients (40 atoms, 48 k-points, spin-polarised): 76 s on 16 vCPUs (AMD EPYC).", "r²SCAN single point (40 atoms, 48 k-points, spin-polarised): 94 s on 16 vCPUs (AMD EPYC).", "Together these used 45 vCPU-minutes."]}}